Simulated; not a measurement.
{"formula": "Sr2MnSnO6", "space_group": "Fm-3m", "property": "relaxed structure and formation energy", "method": {"name": "r²SCAN+U (U = 1.7 eV on Mn)", "program": "dft", "known_error": "On oxides and halides with a U in our tests, it missed measured formation enthalpies by 0.03 eV per atom and volumes by 1% on average. Its competing phases and elements may have used any of our builds. Put on one zero, their energies agreed within 0.13 meV per atom in nine of ten, but about one magnetic run in fifty ended in another state."}, "notes": ["A learned potential took the relaxation's first steps, and DFT finished it. No distortion of lower symmetry was looked for, except any that an order of spins or orbitals brings, so the crystal may be unstable against one.", "The values with spin–orbit coupling rest on a further run, with no atom moved and the spins started along c. All the others leave it out.", "The hull is built from a list of measured and predicted phases of these elements, in the same method. Most of those were relaxed by a learned potential and then loosely by DFT, which in a few left the potential's cell as it was.", "The energies of the metals with a U, and of O₂, F₂ and Cl₂, each have a shift that is fitted to measured formation enthalpies.", "The formation energy is relative to fcc Sr (ferromagnetic in r²SCAN, unlike the real metal; the moments lower that metal by about 8 meV per Sr atom), Mn's fitted energy, grey Sn and O₂'s fitted energy.", "Our list of phases has no other structure of this formula, so none was compared.", "The relaxed crystal is itself among the listed phases, one from the Materials Project.", "Its gap is called direct or indirect in the zone of the magnetic cell, which is twice as large as the crystal's primitive cell and folds its bands.", "In our tests on oxides, the gap in r²SCAN with a U missed measured ones by 0.5 eV on average, and was about as often too wide as too narrow.", "r²SCAN+U can choose the wrong magnetic order, or give one to a crystal that really has none."], "structure": {"cell": {"a": 7.855}, "sites": [["Sr", "8c", 0.25, 0.25, 0.25], ["Mn", "4a", 0, 0, 0], ["Sn", "4b", 0.5, 0.5, 0.5], ["O", "24e", 0.2416, 0, 0]], "relaxed_in": "r²SCAN+U (U = 1.7 eV on Mn)", "before_relaxation": {"source": "a calculated one from the Materials Project", "space_group": "Fm-3m", "cell": {"a": 7.976}, "sites": [["Sr", "8c", 0.25, 0.25, 0.25], ["Mn", "4a", 0, 0, 0], ["Sn", "4b", 0.5, 0.5, 0.5], ["O", "24e", 0.2423, 0, 0]]}}, "values": {"formation_energy_eV_per_atom": -2.519, "energy_above_hull_meV_per_atom": 41, "band_gap_eV": 1.06, "gap_is_direct": false, "least_direct_gap_eV": 1.17, "density_g_per_cm3": 6.1, "volume_Å3_per_atom": 12.12, "magnetic_order": "antiferromagnetic", "kind_of_order_is_decided_in_this_method": true, "net_moment_μB_per_formula_unit": 0.0, "formation_energy_with_spin_orbit_eV_per_atom": -2.517, "band_gap_with_spin_orbit_eV": 1.06, "dimensions_of_bonding": 3, "is_polar": false, "nearest_neighbours_Å": {"Mn–O": 1.9, "Sn–O": 2.03, "Sr–O": 2.78}, "neighbours": {"Sr": "12 O at 2.78 Å [SrO₁₂ cuboctahedron]", "Mn": "6 O at 1.90 Å [MnO₆ octahedron]", "Sn": "6 O at 2.03 Å [SnO₆ octahedron]", "O": "1 Mn at 1.90 Å, 1 Sn at 2.03 Å (Mn–O–Sn 180°) and 4 Sr at 2.78 Å"}, "shortest_distances_of_other_pairs_Å": {"Sr–Mn": 3.4, "Sr–Sn": 3.4, "Sr–Sr": 3.93, "Mn–Sn": 3.93}, "lowest_mixture_of_other_formulas": [{"formula": "SrMnO3", "space_group": "C222_1", "share_of_atoms": 0.5, "formation_energy_eV_per_atom": -2.551, "structure_is_from": "the Materials Project"}, {"formula": "SrSnO3", "space_group": "Pnma", "share_of_atoms": 0.5, "formation_energy_eV_per_atom": -2.571, "structure_is_from": "the Materials Project"}], "energy_above_that_mixture_meV_per_atom": 41}, "notes_on_the_results": {"notes": ["Through its 12 O, Sr shares faces with 6 Sr, 4 Mn and 4 Sn, and corners with 12 Sr. Through its 6 O, Mn shares faces with 8 Sr, and corners with 6 Sn. Through its 6 O, Sn shares faces with 8 Sr, and corners with 6 Mn.", "Occupations of the d shells' natural orbitals, out of 1 for each spin, with U = 1.7 eV on Mn: Mn, majority 0.99 × 3, 0.46 × 2 and minority 0.31 × 2, 0.15 × 2, 0.14."]}, "run_times": {"relaxation_and_ground_state": ["The learned potential PET-OMat, first guess at the structure, which DFT may not use (10 atoms): 8 s on 4 vCPUs (AMD EPYC).", "r²SCAN+U single point, 7 runs (spin-polarised): from 9 s (10 atoms, 4×4×4 k-mesh) to 19 s (20 atoms, 108 k-points, light settings) on 4 vCPUs (AMD EPYC), summing to 91 s.", "r²SCAN+U single point (20 atoms, 216 k-points, spin-polarised): 11 s on 16 vCPUs (AMD EPYC).", "r²SCAN+U relaxation (10 atoms, 6×6×6 k-mesh, spin-polarised, 5 steps): 15 s on 4 vCPUs (AMD EPYC).", "r²SCAN+U single point (10 atoms, 6×6×6 k-mesh, light settings): 8 s on 4 vCPUs (AMD EPYC).", "r²SCAN+U single point with band energies, 2 runs (20 atoms, 216 k-points, spin-polarised): 14 s (bands at 8 k-points) and 24 s (bands at 48 k-points) on 16 vCPUs.", "r²SCAN+U single point with band energies (20 atoms, 36 k-points, bands at 10 k-points, spin-polarised): 20 s on 4 vCPUs (AMD EPYC).", "r²SCAN+U+SOC single point with band energies (20 atoms, 36 k-points, bands at 10 k-points): 18 s on 16 vCPUs (AMD EPYC).", "Together these used 27 vCPU-minutes."]}}